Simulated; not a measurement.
{"formula": "FePd8Al2", "space_group": "Immm", "property": "altermagnetism and spin splitting", "method": {"name": "r²SCAN", "program": "dft", "known_error": "Its classing of a given order agreed with a second analysis for all 137 antiferromagnets in our tests, so it is as sure as the calculated order and structure."}, "notes": ["The remaining notes are on the crystal's structure and ground state.", "r²SCAN puts the magnetic metals Cr, Fe and Co too low in energy beside many of their compounds, so one that has been made can seem unstable, most of all where that element is among its competing phases.", "r²SCAN can give a metal moments that are too large, or that the real one lacks, and can choose the wrong order."], "structure": {"cell": {"a": 4.045, "b": 6.883, "c": 11.676}, "sites": [["Fe", "2a", 0, 0, 0], ["Pd", "4h", 0, 0.1937, 0.5], ["Pd", "4j", 0.5, 0, 0.1435], ["Pd", "8l", 0, 0.2793, 0.1602], ["Al", "4i", 0, 0, 0.3069]], "relaxed_in": "r²SCAN", "starting_structure": "a calculated one from the Alexandria database"}, "values": {"is_altermagnet": false, "largest_spin_moment_within_a_sphere_μB": 3.54}, "ground_state": {"method": "r²SCAN", "program": "dft", "energy_above_hull_meV_per_atom": 37, "magnetic_order": "antiferromagnetic"}, "notes_on_the_results": {"notes": ["In the calculated order, spins are parallel out to 6.88 Å, and opposed in all of the Fe–Fe pairs at 7.07 Å and in none at 7.98 Å. The real crystal's pattern can be another.", "It isn't an altermagnet, since a translation takes one spin's atoms to the other's, which makes the two spins' bands the same at every k-point. None of the orders that were searched is one."]}}